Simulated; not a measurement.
{"material": "amorphous SiO₂/largely crystalline HfO₂ with an oxide layer of 75% Ge and 25% Al", "family": "dipole layers between amorphous silica and largely crystalline hafnia", "design": {"dopant": "Ge", "codopant": "Al", "share": 25}, "added_cations_1e14_per_cm2": {"Al": 1.81, "Ge": 5.44}, "method": "Learned potentials made this structure. NEP89 quenched the two films, and PET-MAD relaxed them, and then, with every mass set to 25 u, melted the middle of the stack at 5000 K, held it at 3200 K for 4.5 ps, cooled it to 1400 K in 9 ps and then to 100 K, and relaxed it. r²SCAN at 500 eV (PAW, Γ point, dipole correction) then relaxed it for up to 12 steps, towards 0.12 eV/Å. Atoms tagged 0 stayed where the potentials put them, and those tagged 2 moved as one body. The undoped stacks' and crystalline oxides' values were calculated beforehand in the DFT code, with the same PAW files. A threshold shift is the vacuum step of a blank, which is the same stack with a layer of HfO₂, less this stack's.", "check_against_measurements": "This method missed its check: for six elements, differences between mean shifts were 0.32 V off, where 0.25 was allowed and predicting no change gives 0.44. That supports a large change's direction, and not its size. The other quantities are unchecked. Measured with Al alone, in other stacks: +40 mV for each 10¹⁴/cm² (Suarez-Segovia et al., IEEE Electron Device Letters), and +0.12 V for 0.56 nm of its oxide (Zheng et al., IEEE Transactions on Electron Devices, 2022). No measured shift was compared for Ge.", "limits": "There is no silicon channel, gate metal or fixed charge, and the layer was put at the interface by hand. The potentials have no explicit long-range electrostatics. PET-MAD's energies favour large dipoles more than r²SCAN's do, so it probably exaggerates differences between layers. The slab's free faces can set its gap. The melt's height is fixed by an assumed volume for each oxide, which the added thickness mostly repeats.", "note": "This is one small glass. Its step scatters from glass to glass by 0.6 to 1.2 V, depending on the layer, so only the mean of many is a prediction. A state's shares are as the DFT code divides it among the atoms, and another division would give other shares.", "zero_of_the_shifts": "The blank only adds HfO₂ to HfO₂, which should shift nothing, yet its vacuum step lies 0.26 ± 0.05 V from that of the stack with no layer, for an unknown cause. So the zero of these shifts is unsure by about that much, and those from the blank were mostly more negative than the measured ones.", "threshold_shift_of_all_cells_V": {"mean": 0.017, "standard_error": 0.077, "cells": 126, "mean_from_the_stack_with_no_layer": 0.277}, "r2SCAN": {"vacuum_step_hafnia_less_silica_eV": -1.413, "slab_gap_eV": 3.981, "highest_filled_state_shares": {"O": 0.95, "Si": 0.0, "Hf": 0.04, "Ge": 0.0, "Al": 0.0}, "lowest_empty_state_shares": {"O": 0.43, "Si": 0.0, "Hf": 0.57, "Ge": 0.0, "Al": 0.0}, "threshold_shift_V": -0.009, "largest_force_left_eV_per_angstrom": 0.184, "dopants": {"Al": {"effective_coordination_number": 3.8, "oxygen_bond_angstrom": 1.765, "share_of_its_oxygens_on_Si": 0.71, "share_of_its_oxygens_on_Hf": 0.14}, "Ge": {"effective_coordination_number": 3.92, "oxygen_bond_angstrom": 1.742, "share_of_its_oxygens_on_Si": 0.32, "share_of_its_oxygens_on_Hf": 0.59}}, "Si_O_Si_bridges": 39, "oxygens_on_one_Si": 18, "O_O_bonds": 0}, "structure_from_the_learned_potentials": {"cell_angstrom": [10.5, 10.5, 29.0], "elements": "O O Si O O O O O O Si Si O Si Si Si O O O Si O O O Si O O O Si Si O O Si O O O Si O Si O O Si O O O O O Si O Si O Si Si O O Si Si Si O O O O O Si O O O O Si Si O O O O Hf Hf O Hf O O Hf O Hf O O Hf Hf O Hf O Hf O O O O O O Hf O O O O O Hf O Hf O O Hf Hf O O Hf O O O O O O O O O Hf O O O O Hf O O Hf Hf Hf O O Hf O Hf Hf O O O O O Hf O O O Ge O O Ge O O O Ge O Al Ge O Ge O O O Al O O O Ge", "tags": "10000100011111010100010000011110100100011101110110011100100100010010101011121212111122212122221111112211112121212221212212112212111122222222112211111111111111111111111", "positions_angstrom": [[5.506, 4.082, 10.264], [2.27, 1.735, 8.465], [4.449, 5.534, 6.268], [8.019, 7.15, 5.275], [8.524, 3.012, 6.5], [0.295, 2.929, 10.826], [5.318, 6.712, 5.527], [0.569, 9.319, 8.715], [6.514, 10.289, 7.765], [2.975, 0.771, 9.577], [5.224, 10.192, 10.966], [5.854, 9.09, 9.911], [2.791, 5.721, 11.894], [2.523, 3.356, 13.806], [6.81, 8.898, 8.583], [2.685, 6.137, 17.213], [5.598, 1.404, 5.902], [8.336, 9.001, 9.188], [6.651, 0.181, 6.167], [6.735, 7.722, 7.473], [9.37, 0.597, 7.919], [2.398, 2.05, 12.833], [8.494, 4.187, 7.612], [1.124, 5.967, 8.391], [9.398, 8.479, 6.966], [2.342, 7.92, 7.244], [1.857, 1.486, 6.878], [9.416, 3.577, 10.262], [4.451, 0.958, 10.236], [3.382, 3.32, 15.163], [6.618, 3.654, 11.393], [7.057, 4.287, 8.313], [9.352, 4.964, 13.386], [2.818, 5.676, 6.174], [5.484, 4.293, 8.657], [1.936, 7.908, 10.17], [4.62, 2.615, 6.4], [8.17, 0.663, 5.73], [8.886, 5.684, 7.196], [7.787, 8.063, 13.323], [4.014, 9.403, 11.834], [8.617, 9.449, 13.382], [1.88, 10.378, 6.646], [7.802, 7.444, 14.831], [3.17, 4.518, 12.854], [1.769, 6.337, 9.885], [4.791, 5.529, 7.863], [7.229, 6.421, 18.737], [6.254, 0.27, 12.07], [1.972, 9.331, 7.879], [1.638, 6.504, 6.924], [7.98, 2.933, 10.759], [3.272, 7.171, 12.562], [8.618, 5.599, 12.105], [9.27, 1.555, 6.596], [6.573, 7.714, 5.853], [1.207, 5.814, 11.392], [0.367, 1.914, 6.319], [4.869, 4.063, 5.668], [5.936, 2.735, 12.523], [4.868, 2.918, 8.002], [9.285, 6.987, 6.314], [3.149, 9.836, 8.871], [7.096, 5.034, 12.102], [9.59, 3.572, 8.64], [6.321, 9.27, 5.381], [6.174, 1.343, 13.352], [9.541, 9.507, 8.222], [1.878, 0.503, 10.771], [3.066, 2.214, 6.08], [6.251, 8.137, 12.887], [0.346, 6.641, 5.922], [5.052, 4.118, 19.625], [8.418, 2.109, 19.431], [10.134, 8.521, 19.777], [3.075, 0.637, 22.188], [6.675, 0.34, 20.094], [8.325, 9.729, 21.709], [2.796, 7.057, 15.467], [6.574, 7.324, 23.722], [7.177, 1.822, 16.373], [1.427, 6.268, 14.311], [3.514, 2.75, 19.332], [4.849, 0.465, 19.146], [10.074, 5.884, 22.199], [3.071, 4.51, 23.672], [8.328, 3.22, 23.295], [0.969, 3.571, 14.233], [4.826, 8.472, 23.293], [8.561, 2.987, 17.533], [1.326, 7.001, 21.906], [4.823, 1.755, 21.902], [4.825, 7.003, 21.904], [3.073, 9.761, 23.656], [8.608, 7.19, 12.231], [8.533, 9.583, 19.514], [4.697, 9.542, 17.913], [5.325, 1.601, 17.358], [0.767, 5.499, 19.192], [10.146, 3.219, 19.648], [10.073, 7.323, 23.722], [3.075, 5.884, 22.199], [1.492, 3.442, 17.74], [1.619, 3.613, 19.762], [6.579, 6.368, 17.188], [8.625, 5.672, 18.715], [6.574, 5.887, 22.196], [3.289, 2.744, 17.04], [10.079, 2.07, 23.715], [6.603, 10.027, 16.064], [8.325, 8.474, 23.294], [4.699, 4.366, 17.634], [8.33, 4.479, 21.716], [1.329, 1.754, 21.897], [1.32, 9.726, 21.708], [9.304, 8.8, 16.991], [6.577, 9.766, 23.665], [3.147, 5.347, 19.978], [4.83, 9.727, 21.71], [10.08, 4.513, 23.673], [1.307, 9.622, 19.593], [3.075, 2.067, 23.722], [6.258, 5.839, 19.893], [9.835, 0.626, 20.131], [4.82, 4.477, 21.716], [4.824, 3.22, 23.297], [6.601, 2.973, 19.682], [6.575, 4.513, 23.667], [4.503, 10.314, 15.96], [7.474, 8.351, 16.518], [9.918, 4.462, 17.835], [3.019, 0.319, 20.062], [8.323, 7.003, 21.905], [10.077, 0.635, 22.189], [6.575, 2.073, 23.718], [1.325, 8.47, 23.293], [6.575, 0.638, 22.19], [3.077, 7.321, 23.725], [10.074, 9.764, 23.664], [8.326, 1.754, 21.902], [1.633, 8.472, 16.199], [0.769, 10.476, 17.911], [1.328, 3.219, 23.295], [1.325, 4.475, 21.714], [9.297, 5.135, 10.708], [7.41, 1.522, 14.408], [0.164, 5.094, 14.484], [4.628, 6.05, 15.258], [0.005, 0.042, 15.104], [0.341, 9.573, 16.507], [7.351, 8.057, 18.751], [10.039, 5.244, 16.084], [10.148, 0.978, 12.52], [10.26, 10.01, 13.452], [3.257, 5.664, 10.292], [2.296, 8.74, 11.638], [2.239, 6.433, 18.835], [4.942, 0.887, 14.313], [5.618, 5.074, 16.26], [4.028, 8.666, 14.779], [2.965, 0.902, 16.579], [8.133, 0.616, 18.076], [4.594, 8.262, 13.148], [6.566, 3.706, 15.837], [1.101, 9.094, 12.831], [2.441, 8.042, 19.334], [1.032, 1.687, 11.797]]}, "structure_after_r2SCAN": {"cell_angstrom": [10.5, 10.5, 29.0], "elements": "O O Si O O O O O O Si Si O Si Si Si O O O Si O O O Si O O O Si Si O O Si O O O Si O Si O O Si O O O O O Si O Si O Si Si O O Si Si Si O O O O O Si O O O O Si Si O O O O Hf Hf O Hf O O Hf O Hf O O Hf Hf O Hf O Hf O O O O O O Hf O O O O O Hf O Hf O O Hf Hf O O Hf O O O O O O O O O Hf O O O O Hf O O Hf Hf Hf O O Hf O Hf Hf O O O O O Hf O O O Ge O O Ge O O O Ge O Al Ge O Ge O O O Al O O O Ge", "tags": "10000100011111010100010000011110100100011101110110011100100100010010101011121212111122212122221111112211112121212221212212112212111122222222112211111111111111111111111", "positions_angstrom": [[5.471, 3.996, 10.243], [2.27, 1.735, 8.465], [4.449, 5.534, 6.268], [8.019, 7.15, 5.275], [8.524, 3.012, 6.5], [0.291, 2.824, 10.773], [5.318, 6.712, 5.527], [0.569, 9.319, 8.715], [6.514, 10.289, 7.765], [2.968, 0.774, 9.557], [5.151, 10.088, 10.941], [5.8, 9.035, 9.864], [2.829, 5.544, 11.812], [2.513, 3.122, 13.591], [6.81, 8.898, 8.583], [2.542, 5.763, 16.905], [5.598, 1.404, 5.902], [8.333, 9.015, 9.193], [6.651, 0.181, 6.167], [6.735, 7.722, 7.473], [9.37, 0.597, 7.919], [2.433, 1.711, 12.753], [8.494, 4.187, 7.612], [1.124, 5.967, 8.391], [9.398, 8.479, 6.966], [2.342, 7.92, 7.244], [1.857, 1.486, 6.878], [9.408, 3.514, 10.246], [4.401, 0.919, 10.28], [3.267, 3.223, 14.991], [6.593, 3.564, 11.351], [7.057, 4.287, 8.313], [9.208, 4.837, 13.304], [2.818, 5.676, 6.174], [5.484, 4.293, 8.657], [1.9, 7.901, 10.181], [4.62, 2.615, 6.4], [8.17, 0.663, 5.73], [8.886, 5.684, 7.196], [7.711, 7.975, 13.164], [3.903, 9.259, 11.737], [8.518, 9.368, 13.173], [1.88, 10.378, 6.646], [7.802, 7.31, 14.648], [3.158, 4.151, 12.523], [1.794, 6.334, 9.878], [4.791, 5.529, 7.863], [7.158, 6.06, 18.528], [6.205, 0.148, 12.009], [1.972, 9.331, 7.879], [1.638, 6.504, 6.924], [7.972, 2.866, 10.725], [3.402, 6.751, 12.742], [8.545, 5.523, 12.02], [9.27, 1.555, 6.596], [6.573, 7.714, 5.853], [1.244, 5.69, 11.31], [0.367, 1.914, 6.319], [4.869, 4.063, 5.668], [5.955, 2.621, 12.48], [4.868, 2.918, 8.002], [9.285, 6.987, 6.314], [3.149, 9.836, 8.871], [7.024, 4.977, 12.007], [9.59, 3.572, 8.64], [6.321, 9.27, 5.381], [6.198, 1.217, 13.278], [9.541, 9.507, 8.222], [1.798, 0.39, 10.702], [3.066, 2.214, 6.08], [6.17, 8.064, 12.768], [0.346, 6.641, 5.922], [4.939, 3.74, 19.391], [8.275, 1.697, 19.269], [10.116, 8.112, 19.548], [2.99, 0.154, 21.964], [6.63, -0.083, 19.877], [8.24, 9.246, 21.485], [2.743, 6.777, 15.183], [6.489, 6.841, 23.498], [7.064, 1.521, 16.198], [1.364, 5.909, 14.107], [3.451, 2.298, 19.076], [4.785, 0.274, 19.003], [9.99, 5.402, 21.975], [2.986, 4.028, 23.449], [8.243, 2.737, 23.072], [0.891, 3.276, 13.802], [4.741, 7.989, 23.069], [8.369, 2.687, 17.412], [1.241, 6.518, 21.683], [4.738, 1.273, 21.678], [4.74, 6.52, 21.68], [2.988, 9.278, 23.432], [8.54, 7.113, 12.075], [8.524, 9.178, 19.236], [4.53, 9.37, 17.743], [5.171, 1.328, 17.138], [0.691, 5.063, 19.009], [10.043, 2.796, 19.445], [9.988, 6.84, 23.498], [2.99, 5.401, 21.975], [1.392, 3.047, 17.55], [1.512, 3.129, 19.553], [6.546, 6.022, 16.971], [8.584, 5.371, 18.53], [6.489, 5.404, 21.972], [3.19, 2.447, 16.8], [9.994, 1.588, 23.492], [6.508, 9.73, 15.901], [8.24, 7.992, 23.07], [4.611, 4.08, 17.433], [8.245, 3.996, 21.492], [1.244, 1.272, 21.673], [1.235, 9.244, 21.485], [9.174, 8.53, 16.948], [6.492, 9.284, 23.441], [3.057, 4.871, 19.736], [4.745, 9.245, 21.486], [9.995, 4.03, 23.449], [1.343, 9.113, 19.391], [2.99, 1.584, 23.498], [6.201, 5.396, 19.656], [9.704, 0.227, 19.917], [4.735, 3.994, 21.493], [4.739, 2.737, 23.073], [6.375, 2.45, 19.472], [6.49, 4.031, 23.443], [4.396, 10.096, 15.811], [7.353, 8.068, 16.364], [9.808, 4.07, 17.678], [2.944, -0.09, 19.878], [8.238, 6.521, 21.681], [9.992, 0.153, 21.965], [6.49, 1.591, 23.494], [1.24, 7.988, 23.07], [6.49, 0.155, 21.966], [2.992, 6.838, 23.501], [9.989, 9.282, 23.44], [8.241, 1.272, 21.678], [1.43, 8.088, 15.925], [0.788, 10.074, 17.77], [1.243, 2.737, 23.071], [1.24, 3.993, 21.49], [9.29, 5.069, 10.666], [7.492, 1.292, 14.263], [0.102, 4.762, 14.291], [4.616, 5.836, 15.086], [-0.185, -0.185, 15.068], [0.236, 9.238, 16.373], [7.225, 7.69, 18.589], [10.022, 4.753, 15.904], [10.044, 0.908, 12.482], [10.144, 9.911, 13.378], [3.307, 5.7, 10.215], [2.081, 9.133, 11.361], [2.165, 5.949, 18.558], [4.991, 0.809, 14.283], [5.53, 4.771, 16.055], [3.936, 8.483, 14.65], [2.796, 0.677, 16.195], [8.029, 0.295, 17.847], [4.498, 8.073, 13.018], [6.448, 3.394, 15.616], [1.036, 9.082, 12.735], [2.445, 7.536, 19.108], [0.946, 1.616, 11.823]]}, "run_times": ["melt and quench of 2 cells with the learned potential PET-MAD, 64 runs (167 atoms): 1,915 to 5,042 s each on 4 vCPUs (AMD EPYC, Intel Xeon).", "r²SCAN relaxation, 128 runs (167 atoms): 102 to 1,306 s each on 16 vCPUs (AMD EPYC, Intel Xeon).", "HSE06 single point, 4 runs (167 atoms): 376 to 426 s each on 16 vCPUs (AMD EPYC)."]}